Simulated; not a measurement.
{"formula": "EuAg4Sb2", "space_group": "R-3m", "property": "electric field gradients and quadrupole couplings", "method": {"name": "r²SCAN", "program": "dft", "known_error": "In our tests on 74 crystals, none a known magnet or with a U, 83 quadrupole couplings lay typically 10% from the measured ones, but small ones can be far off, and in four salts with nearly degenerate d orbitals Fe's Mössbauer splittings were mostly 1.6 to 3 times too large."}, "notes": ["The gradients are for atoms at rest. Vzz is the tensor's principal value of largest size. A coupling is the size of eQVzz/h, for the isotope's tabulated quadrupole moment Q (Stone, IAEA, INDC(NDS)-0833, 2021). A site's number counts its element's sites in the structure's order.", "Spin–orbit coupling is left out, which can move the gradients at and beside Eu and Sb. In our tests it moved some heavy elements' by next to nothing, and Bi's in Bi₂Se₃ by over half.", "We haven't compared a gradient at Eu with measurement, so the known error doesn't cover it.", "The gradients are those of the magnetic state, whose order, uneven filling of the orbitals or slight distortion can give a site a gradient or an asymmetry that the structure's symmetry forbids. Where it makes a site's atoms differ, the largest is given. An NQR line leaves out the hyperfine field of that order, which would split it.", "The remaining notes are on the crystal's structure and ground state.", "r²SCAN puts Eu's filled 4f levels too high, which narrows the gap of a compound of divalent Eu or closes it, and its volume can be 5% too small.", "r²SCAN can choose the wrong magnetic order in a metal."], "caution": "Some of these results are doubtful; see the notes after them.", "structure": {"cell": {"a": 4.72, "c": 24.763}, "sites": [["Eu", "3a", 0, 0, 0], ["Ag", "6c", 0, 0, 0.1439], ["Ag", "6c", 0, 0, 0.435], ["Sb", "6c", 0, 0, 0.2585]], "relaxed_in": "r²SCAN", "starting_structure": "a measured one from the Crystallography Open Database"}, "values": {"sites": {"Eu": {"Vzz_1e21_V_per_m2": -0.85, "asymmetry": 0.0, "isotope": "151Eu", "quadrupole_coupling_size_MHz": 18.6, "highest_NQR_line_MHz": 5.58}, "Ag1": {"Vzz_1e21_V_per_m2": -1.24, "asymmetry": 0.0}, "Ag2": {"Vzz_1e21_V_per_m2": 8.28, "asymmetry": 0.0}, "Sb": {"Vzz_1e21_V_per_m2": 4.39, "asymmetry": 0.0, "Vzz_axis": "along c (towards a neighbouring Ag)", "isotope": "121Sb", "quadrupole_coupling_size_MHz": 57.7, "highest_NQR_line_MHz": 17.3}}}, "ground_state": {"method": "r²SCAN", "program": "dft", "energy_above_hull_meV_per_atom": 4, "magnetic_order": "ferromagnetic"}, "notes_on_the_results": {"notes": ["By Löwdin's projections, Sb's p orbital along the axis of Vzz holds 1.32 electrons, and the two across it 1.35 each on average. These counts move charge from anions to cations, so they compare only between sites with like neighbours, and to about 0.03 electron. In our tests an imbalance of under 0.2 electron followed the gradient poorly.", "At Eu, Ag1 and Ag2, a coarser mesh of k-points may change the gradient by up to a quarter, or by 0.04 × 10²¹ V/m² where it is small.", "The remaining notes are on the crystal's structure and ground state.", "Spin–orbit coupling takes the ground state's density of states at the Fermi level from 0.24 to 0.29 per eV per atom."]}, "run_times": {"this_property": ["r²SCAN single point with electric field gradients, 2 runs (7 atoms, spin-polarised): 32 s (1,323 k-points) and 82 s (2,916 k-points) on 16 vCPUs (AMD EPYC).", "r²SCAN single point (7 atoms, 784 k-points, spin-polarised): 30 s on 16 vCPUs (AMD EPYC).", "Together these used 38 vCPU-minutes."]}}